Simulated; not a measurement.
{"formula": "SmPO4", "space_group": "P2_1/c", "property": "the electronic and static permittivities, Born charges and optical vibrations at Γ", "method": {"name": "the dielectric response, starting from the crystal as relaxed in r²SCANh", "program": "our DFT code", "run_in": "r²SCANh", "as_run": ["Our DFT code calculated the response to a field and the vibrations at Γ by perturbation theory in r²SCANh, for the relaxed crystal. The force constants come from a coarser k-mesh than usual, and are corrected by the change that r²SCAN shows between the two."], "by_quantity": ["birefringence: r²SCANh, of the electrons alone, at long wavelengths; in size", "refractive index: r²SCANh, of the electrons alone, at long wavelengths"], "in_general": "Perturbation theory gives the electronic permittivity and, except in most magnets, the Born charges. Where it can't take the ground state's functional, another stands in. Harmonic vibrations give the ions' part. Against measurements, r²SCAN's electronic permittivity was typically 5% off (HSE06's 2%), at worst 31% high or 66% low, and the top frequency 3%. Across 120 crystals, r²SCAN's static permittivity was typically 4% off below 20, and 21% above. Our DFT code gives the electrons' response and force constants. A repeat uses VASP. Our own scripts take slopes where runs give only forces or Berry phases, impose symmetry and sum rules, find the modes, and apply Gonze and Lee's formulas.", "caveats": ["Our PAW files hold the 4f electrons of Sm in the core, as those of a trivalent ion, so its 4f moments and levels are left out unless a method treats that shell by name."]}, "notes": ["Our DFT code calculated the response to a field and the vibrations at Γ by perturbation theory in r²SCANh, for the relaxed crystal. The force constants come from a coarser k-mesh than usual, and are corrected by the change that r²SCAN shows between the two."], "values": {"electronic_permittivity": 3.2, "static_permittivity": 10.7, "refractive_index": 1.788, "birefringence": 0.064, "lowest_optical_vibration_at_Γ_in_cm⁻¹": 88, "highest_vibration_at_Γ_without_the_longitudinal_shift_in_cm⁻¹": 1122, "highest_vibration_at_Γ_with_the_longitudinal_shift_in_cm⁻¹": 1201}, "structure": {"cell": {"a": 6.342, "b": 6.886, "c": 8.035, "beta": 126.11}, "sites": [["Sm", "4e", 0.1846, 0.1557, 0.2823], ["P", "4e", 0.3102, 0.6614, 0.1974], ["O", "4e", 0.1183, 0.6659, 0.6174], ["O", "4e", 0.1878, 0.5035, 0.2499], ["O", "4e", 0.3391, 0.6026, 0.0277], ["O", "4e", 0.4103, 0.2108, 0.1225]], "relaxed_in": "r²SCANh", "starting_structure": "a measured one from the Crystallography Open Database"}, "notes_on_the_results": {"notes": ["Electronic permittivity ε∞, with the ions held: 3.12 along b, and from 3.12 to 3.35 in the plane of a and c, with a mean of 3.20. Well below the gap and above the vibrations, the mean gives a refractive index of 1.788, and the birefringence is 0.064.", "Born charges in e, as means over directions: Sm +4.04, P +3.60 (principal values +3.29, +3.41 and +4.10), O1 −1.93 (principal values −2.54, −1.75 and −1.50), O2 −1.92 (principal values −2.78, −1.89 and −1.09), O3 −1.92 (principal values −2.68, −1.83 and −1.25), O4 −1.88 (principal values −2.64, −1.93 and −1.07).", "Static permittivity, with the ions free and the cell held: 9.52 along b, and from 10.0 to 12.6 in the plane of a and c, with a mean of 10.7. Of the 7.52 that the ions add to the mean, 1.22 comes from the vibration at 209 cm⁻¹ (kinetic energy 61% O and 33% Sm), 1.17 from that at 188 cm⁻¹ (63% O and 28% Sm) and 1.10 from that at 169 cm⁻¹ (65% O, 25% Sm and 10% P). The lowest vibration that adds 0.1 or more is at 94 cm⁻¹ (85% Sm and 12% O), and adds 0.13. The polar vibrations' mean frequency, weighted by what each adds and taken over inverse squares, is 183 cm⁻¹.", "Optical vibrations at Γ, without the longitudinal shift, run from 88 to 1122 cm⁻¹, and number 69. The lowest one's kinetic energy is 75% Sm and 21% O, and the highest one's 59% O and 41% P. With the field that a long polar wave brings, the highest frequency in any direction is 1201 cm⁻¹."]}, "run_times": {"this_calculation": ["Our DFT code, r²SCANh DFPT Γ-point phonons with their ground state (24 atoms, 18 k-points): 1.8 h on 16 vCPUs (Intel Xeon).", "Our DFT code, r²SCAN DFPT Γ-point phonons with their ground state, 2 runs (24 atoms): 2.8 min (18 k-points) and 4.7 min (36 k-points) on 16 vCPUs (AMD EPYC).", "Our DFT code, r²SCANh single point (24 atoms, 12 k-points): 56 s on 16 vCPUs (AMD EPYC).", "Our DFT code, r²SCANh DFPT permittivity and Born charges with their ground state (24 atoms, 12 k-points): 4.4 min on 16 vCPUs (AMD EPYC).", "Together these used 31 vCPU-hours."]}}